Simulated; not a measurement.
{"formula": "BaPd2Bi2", "space_group": "I4/mmm", "property": "band gap", "method": {"name": "HSE06, without phonons or spin–orbit coupling, but for the values that name the coupling", "program": "dft", "known_error": "In our tests HSE06 closed several narrow gaps, of up to 0.3 eV, and an optical one of 0.75 eV. A zero can also be false where the real crystal has a lower symmetry."}, "caution": "The crystal's structure or ground state is in some doubt; see the notes after the results.", "values": {"band_gap_eV": 0.0, "band_gap_with_spin_orbit_eV": 0.0}, "structure": {"cell": {"a": 4.853, "c": 11.356}, "sites": [["Ba", "2a", 0, 0, 0], ["Pd", "4d", 0, 0.5, 0.25], ["Bi", "4e", 0, 0, 0.3622]], "relaxed_in": "r²SCAN+rVV10", "starting_structure": "a calculated one from the Alexandria database"}, "ground_state": {"method": "r²SCAN+rVV10", "program": "dft", "energy_above_hull_meV_per_atom": 40, "band_gap_eV": 0.0, "band_gap_with_spin_orbit_eV": 0.0, "magnetic_order": "none"}, "notes_on_the_results": {"notes": ["When HSE06 is made self-consistent with spin–orbit coupling, there is still no gap.", "The remaining notes are on the crystal's structure and ground state.", "The crystal lies 40 meV per atom above another structure of this formula, one from the Materials Project in space group P2_1/m."]}, "run_times": {"this_property": ["HSE06 single point with band energies (5 atoms, 147 k-points, bands at 9 k-points): 39 s on 16 vCPUs (Intel Xeon).", "r²SCAN+SOC single point with band energies (5 atoms, 200 k-points, with a search for the band edges over many further k-points): 18 s on 16 vCPUs (Intel Xeon).", "HSE06+SOC single point with band energies (5 atoms, 147 k-points, bands at 3 k-points): 3.2 min on 16 vCPUs (Intel Xeon).", "r²SCAN single point, 2 runs (5 atoms): 7 s (75 k-points) and 15 s (600 k-points) on 4 vCPUs (Intel Xeon).", "r²SCAN single point with band energies (5 atoms, 400 k-points, bands at 153 k-points): 39 s on 4 vCPUs (Intel Xeon).", "Together these used 70 vCPU-minutes."]}}